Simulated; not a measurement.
{"material": "amorphous Nb₀.₇Tm₀.₃O₂.₂ on Si", "family": "amorphous insulators on silicon, germanium and other cubic channels", "design": {"channel": "Si", "host": "Nb", "guest": "Tm", "share": 0.3, "nitrogen": 0}, "what": "one periodic stack of amorphous Nb₀.₇Tm₀.₃O₂.₂ and Si(001), with two interfaces", "formula": "Nb24Tm10O91Si88", "method": "A stack is periodic, with two abrupt interfaces on Si(001), and has no native oxide, interlayer, hydrogen or fixed charge. The insulator has just enough extra anions to take the electrons of the faces' cut bonds. The insulator was melted and quenched between the faces by the learned potential PET-MAD, with every mass set to 25 u, under restraints that keep the channel whole, its back bonds free of anions, the anions apart and the film unpolarised. Then r²SCAN relaxed it for up to about eight steps at one k-point, with the channel's inner planes held, and lined up the two sides by the potentials at their atoms. The insulator's edges are medians over 6 cells of the glass alone, which PET-MAD quenched and r²SCAN relaxed. They are from PBE0 with 1/ε∞ of exact exchange, in one snapshot of PET-MAD's zero-point and 300 K vibrations. The channel's edges are HSE06's at r²SCAN's lattice, with the valence edge raised as spin–orbit coupling raises r²SCAN's. The code is our DFT code, but for the channel's lattice and spin–orbit shift and the glass's ε∞, which are VASP's.", "check_against_measurements": {"summary": "This method failed its check, against internal photoemission from one group on 12 channels and photoemission from seven groups on silicon. Between channels, a change in the insulator's conduction edge over the channel's valence edge was 0.68 eV off (root mean square), where 0.5 was allowed and predicting no change gives 0.70. A change of insulator was 0.69 eV off for electrons, against 0.64, and 0.87 for holes, against 0.92. Without silica, both were about twice as far off as predicting no change. Against internal photoemission, the conduction edges of insulators other than silica lay 0.5 eV too low on silicon, on average, and 0.5 eV too high on germanium. Barriers for holes were 0.7 eV too high on average, and Al₂O₃'s and HfO₂'s on silicon 0.9 to 2.3 eV too high. Nine of the alloy channels weren't compared, SiGe among them. The channel's gap, which the barrier for electrons subtracts, is unchecked, as are the density, the permittivity and the bonds.", "properties": {}}, "known_limit": "Where our DFT code holds a lanthanide's 4f shell in the core, it uses pslibrary's PAW files with an added f projector. That projector was set by agreement with VASP, so a repeat in VASP isn't wholly independent.", "caveats": ["The potential feels no long-range field, and it sets where the ions near the interface end up, and so the interface's dipole. Melting eight pairs again in r²SCAN moved their mean barriers by up to 0.7 eV, and the standard errors leave that out.", "A stack has a gap if r²SCAN gives it over 0.3 eV at its one k-point. The others are averaged in, and the mean is unsound if they are the majority.", "The learned potential treated Tm as Lu. DFT has Tm with its 4f shell in the core, so the edges leave out any 4f levels.", "By our own rule, a cell is partly crystallised if its cations' strongest Bragg peak is over half a perfect crystal's. Glassy ones have 0.15 to 0.4 of it, and some lie between.", "The hybrid's gaps of these glasses can miss those of real films by about 2 eV either way. Silica's is 9.9 eV against a measured 8.9 (Afanas'ev and Stesmans, 2000)."], "this_stack": {"electron_barrier_ev": 0.347, "hole_barrier_ev": 3.969, "r2scan_gap_at_one_k_point_ev": 0.332}, "mean_of_all_stacks": {"electron_barrier_ev": null, "hole_barrier_ev": null, "percent_with_a_gap": 40.0}, "partly_crystallised": false, "strongest_bragg_peak_of_the_cations": 0.315, "mean_atom_of_the_channel_faces": {"bonds_to_insulator_anions": 2.0, "bonds_to_insulator_cations": 0.0, "bonds_along_the_face": 0.0, "share_with_under_four_bonds": 0.0}, "largest_force_left_ev_angstrom": 0.9, "quench_ps": 14.1, "structure_from_learned_potential": {"lattice_angstrom": [[10.88, 0.0, 0.0], [0.0, 10.88, 0.0], [0.0, 0.0, 33.375]], "sites_fractional": [["Si", 0.0146, 0.0237, 0.4123], ["Si", 0.212, 0.2443, 0.4134], ["Si", 0.9711, 0.481, 0.4017], ["Si", 0.2725, 0.7587, 0.416], ["Si", 0.4745, 0.9755, 0.4112], ["Si", 0.7711, 0.2511, 0.4059], ["Si", 0.5222, 0.5174, 0.4028], ["Si", 0.7134, 0.7359, 0.4082], ["Si", 0.1193, 0.3731, 0.3648], ["Si", 0.3663, 0.1298, 0.3739], ["Si", 0.1252, 0.8714, 0.3742], ["Si", 0.3716, 0.6268, 0.3677], ["Si", 0.6268, 0.3666, 0.3662], ["Si", 0.8805, 0.1172, 0.3647], ["Si", 0.6125, 0.8751, 0.3659], ["Si", 0.8648, 0.6336, 0.3672], ["Si", 0.9978, 0.2479, 0.3242], ["Si", 0.2481, 0.999, 0.3299], ["Si", 0.0017, 0.753, 0.3287], ["Si", 0.249, 0.5002, 0.3266], ["Si", 0.494, 0.2445, 0.3281], ["Si", 0.7464, 0.9966, 0.3264], ["Si", 0.4943, 0.7482, 0.3251], ["Si", 0.7491, 0.4988, 0.3259], ["Si", 0.125, 0.125, 0.2852], ["Si", 0.375, 0.375, 0.2852], ["Si", 0.125, 0.625, 0.2852], ["Si", 0.375, 0.875, 0.2852], ["Si", 0.625, 0.125, 0.2852], ["Si", 0.875, 0.375, 0.2852], ["Si", 0.625, 0.625, 0.2852], ["Si", 0.875, 0.875, 0.2852], ["Si", 0.0, 0.0, 0.2445], ["Si", 0.25, 0.25, 0.2445], ["Si", 0.0, 0.5, 0.2445], ["Si", 0.25, 0.75, 0.2445], ["Si", 0.5, 0.0, 0.2445], ["Si", 0.75, 0.25, 0.2445], ["Si", 0.5, 0.5, 0.2445], ["Si", 0.75, 0.75, 0.2445], ["Si", 0.125, 0.375, 0.2037], ["Si", 0.375, 0.125, 0.2037], ["Si", 0.125, 0.875, 0.2037], ["Si", 0.375, 0.625, 0.2037], ["Si", 0.625, 0.375, 0.2037], ["Si", 0.875, 0.125, 0.2037], ["Si", 0.625, 0.875, 0.2037], ["Si", 0.875, 0.625, 0.2037], ["Si", 0.0, 0.25, 0.163], ["Si", 0.25, 0.0, 0.163], ["Si", 0.0, 0.75, 0.163], ["Si", 0.25, 0.5, 0.163], ["Si", 0.5, 0.25, 0.163], ["Si", 0.75, 0.0, 0.163], ["Si", 0.5, 0.75, 0.163], ["Si", 0.75, 0.5, 0.163], ["Si", 0.125, 0.125, 0.1222], ["Si", 0.375, 0.375, 0.1222], ["Si", 0.125, 0.625, 0.1222], ["Si", 0.375, 0.875, 0.1222], ["Si", 0.625, 0.125, 0.1222], ["Si", 0.875, 0.375, 0.1222], ["Si", 0.625, 0.625, 0.1222], ["Si", 0.875, 0.875, 0.1222], ["Si", 0.0001, 0.9994, 0.0812], ["Si", 0.249, 0.2515, 0.0808], ["Si", 0.998, 0.5014, 0.0808], ["Si", 0.2497, 0.75, 0.0821], ["Si", 0.5032, 0.9967, 0.0812], ["Si", 0.7479, 0.2533, 0.0828], ["Si", 0.4993, 0.5012, 0.0802], ["Si", 0.7504, 0.749, 0.0789], ["Si", 0.1228, 0.3759, 0.04], ["Si", 0.3775, 0.1254, 0.0419], ["Si", 0.1268, 0.8749, 0.0408], ["Si", 0.371, 0.6261, 0.0403], ["Si", 0.6293, 0.3782, 0.0402], ["Si", 0.8731, 0.1286, 0.0434], ["Si", 0.6239, 0.8722, 0.0372], ["Si", 0.8749, 0.6223, 0.0371], ["Si", 0.9763, 0.2674, 0.0014], ["Si", 0.2702, 0.9849, 0.0014], ["Si", 0.0282, 0.728, 0.9997], ["Si", 0.2291, 0.5179, 0.999], ["Si", 0.5251, 0.2284, 0.0027], ["Si", 0.7331, 0.0277, 0.0017], ["Si", 0.4686, 0.7702, 0.9978], ["Si", 0.7702, 0.4749, 0.9952], ["Nb", 0.0169, 0.6619, 0.8399], ["Nb", 0.135, 0.8707, 0.6865], ["O", 0.8674, 0.5755, 0.5183], ["O", 0.351, 0.9542, 0.5125], ["O", 0.657, 0.7188, 0.8574], ["O", 0.5421, 0.8193, 0.6012], ["O", 0.6351, 0.3859, 0.7276], ["O", 0.4798, 0.539, 0.6185], ["O", 0.7032, 0.8608, 0.7843], ["O", 0.8276, 0.7115, 0.7112], ["Nb", 0.9678, 0.631, 0.744], ["Tm", 0.1486, 0.2336, 0.7764], ["O", 0.564, 0.3563, 0.8027], ["O", 0.0579, 0.5576, 0.7064], ["O", 0.5865, 0.7443, 0.6885], ["O", 0.7781, 0.9612, 0.8712], ["O", 0.1425, 0.7725, 0.8545], ["O", 0.0728, 0.1125, 0.8205], ["O", 0.8026, 0.8324, 0.5479], ["Tm", 0.848, 0.4105, 0.4801], ["O", 0.5112, 0.7445, 0.5183], ["Nb", 0.1351, 0.6925, 0.6055], ["O", 0.0023, 0.0085, 0.8988], ["O", 0.445, 0.8025, 0.7788], ["O", 0.5702, 0.3117, 0.6268], ["O", 0.0133, 0.3547, 0.7955], ["Tm", 0.4237, 0.7107, 0.6436], ["O", 0.0816, 0.6194, 0.788], ["O", 0.228, 0.0273, 0.8786], ["Tm", 0.2214, 0.4743, 0.6836], ["Nb", 0.7749, 0.8111, 0.8357], ["O", 0.7431, 0.8134, 0.4475], ["O", 0.5224, 0.4042, 0.5552], ["O", 0.5346, 0.9495, 0.7295], ["O", 0.2452, 0.9389, 0.7961], ["O", 0.736, 0.7748, 0.9341], ["Nb", 0.6858, 0.463, 0.773], ["O", 0.9625, 0.2336, 0.8795], ["O", 0.93, 0.0234, 0.5907], ["O", 0.6156, 0.6173, 0.7655], ["Tm", 0.6075, 0.6225, 0.9155], ["O", 0.8482, 0.5051, 0.7529], ["O", 0.3063, 0.2999, 0.5884], ["O", 0.1244, 0.0471, 0.6805], ["O", 0.007, 0.5151, 0.4478], ["O", 0.5443, 0.021, 0.4525], ["O", 0.1176, 0.1299, 0.4224], ["O", 0.904, 0.7518, 0.8769], ["Nb", 0.4922, 0.3976, 0.4945], ["O", 0.1489, 0.2925, 0.7101], ["O", 0.3017, 0.1285, 0.7394], ["O", 0.0016, 0.3774, 0.5192], ["Nb", 0.2529, 0.1694, 0.6883], ["O", 0.1938, 0.5281, 0.6245], ["O", 0.9834, 0.7976, 0.9589], ["O", 0.7905, 0.8056, 0.6282], ["O", 0.0299, 0.2012, 0.9615], ["O", 0.8756, 0.3696, 0.9872], ["Nb", 0.1424, 0.9472, 0.8393], ["Nb", 0.4809, 0.0567, 0.5118], ["O", 0.2406, 0.695, 0.4595], ["O", 0.2902, 0.8975, 0.7152], ["Nb", 0.643, 0.4662, 0.5917], ["O", 0.4623, 0.2273, 0.494], ["O", 0.4571, 0.0845, 0.7978], ["O", 0.4456, 0.2476, 0.8761], ["Nb", 0.9059, 0.081, 0.8491], ["O", 0.2351, 0.7544, 0.6543], ["O", 0.6668, 0.6208, 0.5699], ["Tm", 0.3294, 0.4932, 0.5763], ["O", 0.3752, 0.8684, 0.4252], ["O", 0.968, 0.62, 0.6026], ["O", 0.8646, 0.3731, 0.4149], ["O", 0.2846, 0.4522, 0.9595], ["O", 0.4621, 0.4869, 0.9005], ["O", 0.4991, 0.706, 0.9566], ["Nb", 0.1286, 0.1306, 0.9201], ["Nb", 0.9251, 0.8671, 0.5885], ["O", 0.7129, 0.5153, 0.9535], ["Tm", 0.3202, 0.757, 0.5173], ["Nb", 0.3845, 0.9649, 0.7588], ["Nb", 0.5882, 0.7908, 0.7501], ["O", 0.6265, 0.1261, 0.989], ["O", 0.6561, 0.4271, 0.4896], ["Nb", 0.9185, 0.3595, 0.8395], ["O", 0.1283, 0.6234, 0.9859], ["O", 0.218, 0.0473, 0.9602], ["Nb", 0.863, 0.8703, 0.9252], ["O", 0.0041, 0.5055, 0.8626], ["O", 0.4703, 0.281, 0.9605], ["O", 0.4791, 0.1155, 0.5672], ["O", 0.4583, 0.4497, 0.4408], ["O", 0.3051, 0.7009, 0.5805], ["O", 0.3557, 0.0962, 0.6451], ["O", 0.6282, 0.972, 0.5236], ["Tm", 0.1631, 0.4795, 0.4858], ["O", 0.3, 0.3041, 0.8051], ["O", 0.3521, 0.5065, 0.5116], ["O", 0.9569, 0.9254, 0.8234], ["Tm", 0.754, 0.9902, 0.4699], ["Nb", 0.7389, 0.6954, 0.6653], ["O", 0.0327, 0.8225, 0.6395], ["Nb", 0.379, 0.3571, 0.9202], ["Tm", 0.5208, 0.4349, 0.6782], ["O", 0.6229, 0.6187, 0.419], ["Nb", 0.6277, 0.7912, 0.5553], ["O", 0.7546, 0.1958, 0.4507], ["O", 0.1316, 0.5587, 0.5484], ["O", 0.6978, 0.5331, 0.6496], ["O", 0.9386, 0.989, 0.4514], ["O", 0.3869, 0.5684, 0.6922], ["O", 0.8046, 0.4143, 0.5795], ["Nb", 0.9535, 0.5063, 0.5573], ["O", 0.3547, 0.3157, 0.6709], ["O", 0.8107, 0.9964, 0.9612], ["O", 0.2284, 0.327, 0.4528], ["O", 0.0816, 0.8089, 0.5644], ["Nb", 0.4297, 0.2138, 0.6105], ["O", 0.0455, 0.8041, 0.7268], ["O", 0.2202, 0.2688, 0.9068], ["O", 0.7739, 0.4404, 0.8269], ["Nb", 0.4493, 0.2444, 0.8208], ["O", 0.3701, 0.8811, 0.9888], ["O", 0.8223, 0.1965, 0.8203], ["O", 0.8751, 0.6962, 0.8043]]}, "structure_after_r2scan": {"lattice_angstrom": [[10.88, 0.0, 0.0], [0.0, 10.88, 0.0], [0.0, 0.0, 33.375]], "sites_fractional": [["Si", 0.0249, 0.0235, 0.4108], ["Si", 0.2205, 0.2433, 0.4107], ["Si", 0.9813, 0.4802, 0.4], ["Si", 0.2797, 0.7577, 0.4157], ["Si", 0.4797, 0.973, 0.4097], ["Si", 0.7793, 0.2539, 0.4052], ["Si", 0.5327, 0.5154, 0.4011], ["Si", 0.7202, 0.7343, 0.4073], ["Si", 0.125, 0.3706, 0.3632], ["Si", 0.3727, 0.1285, 0.3733], ["Si", 0.1318, 0.8695, 0.3741], ["Si", 0.3762, 0.6233, 0.3684], ["Si", 0.634, 0.365, 0.3651], ["Si", 0.8846, 0.1156, 0.3649], ["Si", 0.6174, 0.8727, 0.3655], ["Si", 0.8716, 0.633, 0.3673], ["Si", 0.9983, 0.2479, 0.3237], ["Si", 0.2511, 0.9991, 0.3295], ["Si", 0.0044, 0.7544, 0.3282], ["Si", 0.2514, 0.5013, 0.326], ["Si", 0.4968, 0.2455, 0.3275], ["Si", 0.7481, 0.9976, 0.3261], ["Si", 0.4953, 0.7479, 0.325], ["Si", 0.7531, 0.5007, 0.3256], ["Si", 0.125, 0.125, 0.2852], ["Si", 0.375, 0.375, 0.2852], ["Si", 0.125, 0.625, 0.2852], ["Si", 0.375, 0.875, 0.2852], ["Si", 0.625, 0.125, 0.2852], ["Si", 0.875, 0.375, 0.2852], ["Si", 0.625, 0.625, 0.2852], ["Si", 0.875, 0.875, 0.2852], ["Si", 0.0, 0.0, 0.2445], ["Si", 0.25, 0.25, 0.2445], ["Si", 0.0, 0.5, 0.2445], ["Si", 0.25, 0.75, 0.2445], ["Si", 0.5, 0.0, 0.2445], ["Si", 0.75, 0.25, 0.2445], ["Si", 0.5, 0.5, 0.2445], ["Si", 0.75, 0.75, 0.2445], ["Si", 0.125, 0.375, 0.2037], ["Si", 0.375, 0.125, 0.2037], ["Si", 0.125, 0.875, 0.2037], ["Si", 0.375, 0.625, 0.2037], ["Si", 0.625, 0.375, 0.2037], ["Si", 0.875, 0.125, 0.2037], ["Si", 0.625, 0.875, 0.2037], ["Si", 0.875, 0.625, 0.2037], ["Si", 0.0, 0.25, 0.163], ["Si", 0.25, 0.0, 0.163], ["Si", 0.0, 0.75, 0.163], ["Si", 0.25, 0.5, 0.163], ["Si", 0.5, 0.25, 0.163], ["Si", 0.75, 0.0, 0.163], ["Si", 0.5, 0.75, 0.163], ["Si", 0.75, 0.5, 0.163], ["Si", 0.125, 0.125, 0.1222], ["Si", 0.375, 0.375, 0.1222], ["Si", 0.125, 0.625, 0.1222], ["Si", 0.375, 0.875, 0.1222], ["Si", 0.625, 0.125, 0.1222], ["Si", 0.875, 0.375, 0.1222], ["Si", 0.625, 0.625, 0.1222], ["Si", 0.875, 0.875, 0.1222], ["Si", 0.0, 0.9996, 0.081], ["Si", 0.2484, 0.2524, 0.0808], ["Si", 0.9987, 0.5011, 0.0812], ["Si", 0.2495, 0.7498, 0.0817], ["Si", 0.5007, 0.9996, 0.0816], ["Si", 0.7491, 0.2525, 0.0823], ["Si", 0.4988, 0.5017, 0.0801], ["Si", 0.7502, 0.7496, 0.0798], ["Si", 0.1237, 0.3775, 0.0396], ["Si", 0.3761, 0.128, 0.0412], ["Si", 0.1253, 0.8746, 0.0401], ["Si", 0.3721, 0.6275, 0.0392], ["Si", 0.6297, 0.3797, 0.04], ["Si", 0.875, 0.128, 0.0417], ["Si", 0.6215, 0.8729, 0.0393], ["Si", 0.8747, 0.6232, 0.0383], ["Si", 0.9758, 0.2726, 0.0011], ["Si", 0.2707, 0.9843, 0.0021], ["Si", 0.025, 0.7263, 1.0], ["Si", 0.2278, 0.5214, 0.9988], ["Si", 0.5276, 0.2288, 0.0031], ["Si", 0.7283, 0.0247, 0.0035], ["Si", 0.4711, 0.7753, 0.9985], ["Si", 0.7719, 0.4792, 0.9964], ["Nb", 0.0458, 0.6657, 0.8419], ["Nb", 0.1784, 0.8788, 0.6829], ["O", 0.9025, 0.5799, 0.5162], ["O", 0.3562, 0.9693, 0.5124], ["O", 0.6588, 0.6585, 0.8504], ["O", 0.5887, 0.8134, 0.6003], ["O", 0.6847, 0.3715, 0.7251], ["O", 0.514, 0.5422, 0.6159], ["O", 0.726, 0.8373, 0.7926], ["O", 0.8582, 0.721, 0.7095], ["Nb", 0.9988, 0.6375, 0.741], ["Tm", 0.1822, 0.2183, 0.7696], ["O", 0.5835, 0.373, 0.7995], ["O", 0.0963, 0.5642, 0.7057], ["O", 0.6238, 0.7621, 0.6851], ["O", 0.8174, 0.9524, 0.8606], ["O", 0.1944, 0.7533, 0.8555], ["O", 0.1101, 0.0829, 0.81], ["O", 0.8269, 0.8258, 0.5454], ["Tm", 0.8731, 0.4047, 0.4796], ["O", 0.5069, 0.762, 0.5202], ["Nb", 0.1708, 0.6961, 0.6052], ["O", 0.992, 0.01, 0.9048], ["O", 0.4785, 0.7931, 0.7706], ["O", 0.617, 0.3188, 0.6256], ["O", 0.0519, 0.3464, 0.7896], ["Tm", 0.4607, 0.7132, 0.6433], ["O", 0.1016, 0.6454, 0.7866], ["O", 0.2213, 0.0222, 0.8793], ["Tm", 0.264, 0.4806, 0.6834], ["Nb", 0.7799, 0.7706, 0.8453], ["O", 0.7518, 0.8117, 0.4467], ["O", 0.5495, 0.3881, 0.5559], ["O", 0.5902, 0.9558, 0.7326], ["O", 0.3094, 0.9332, 0.7962], ["O", 0.7286, 0.7926, 0.9073], ["Nb", 0.7212, 0.4567, 0.7697], ["O", 0.0148, 0.2156, 0.8726], ["O", 0.9648, 0.0214, 0.5778], ["O", 0.6507, 0.6073, 0.755], ["Tm", 0.608, 0.6219, 0.9148], ["O", 0.8855, 0.5105, 0.7505], ["O", 0.3397, 0.3052, 0.5916], ["O", 0.1743, 0.0551, 0.6753], ["O", 0.0243, 0.5098, 0.446], ["O", 0.5532, 0.0188, 0.4509], ["O", 0.1237, 0.1326, 0.422], ["O", 0.9357, 0.7394, 0.8807], ["Nb", 0.5184, 0.3927, 0.4924], ["O", 0.1923, 0.2949, 0.706], ["O", 0.3464, 0.13, 0.7355], ["O", 0.0328, 0.3809, 0.5182], ["Nb", 0.3029, 0.1767, 0.684], ["O", 0.2248, 0.5315, 0.6239], ["O", 0.966, 0.793, 0.9598], ["O", 0.8413, 0.823, 0.6268], ["O", 0.0312, 0.2131, 0.9595], ["O", 0.8746, 0.3728, 0.9861], ["Nb", 0.194, 0.9223, 0.8363], ["Nb", 0.4979, 0.054, 0.5089], ["O", 0.2497, 0.6939, 0.4602], ["O", 0.337, 0.9065, 0.7112], ["Nb", 0.6723, 0.4711, 0.5875], ["O", 0.4842, 0.223, 0.4923], ["O", 0.4942, 0.0974, 0.7954], ["O", 0.458, 0.2609, 0.8732], ["Nb", 0.9543, 0.0591, 0.8434], ["O", 0.2685, 0.7453, 0.6562], ["O", 0.6815, 0.616, 0.5592], ["Tm", 0.3596, 0.4957, 0.5745], ["O", 0.3802, 0.8685, 0.4258], ["O", 0.0029, 0.6328, 0.5993], ["O", 0.873, 0.3754, 0.4141], ["O", 0.2876, 0.4549, 0.9594], ["O", 0.461, 0.4944, 0.9008], ["O", 0.5156, 0.7194, 0.9571], ["Nb", 0.1317, 0.1362, 0.9207], ["Nb", 0.9607, 0.8655, 0.5806], ["O", 0.7191, 0.5288, 0.9548], ["Tm", 0.3062, 0.7771, 0.5197], ["Nb", 0.433, 0.9707, 0.7553], ["Nb", 0.6309, 0.786, 0.7497], ["O", 0.6256, 0.1242, 0.9886], ["O", 0.6815, 0.4319, 0.4906], ["Nb", 0.9624, 0.3475, 0.8344], ["O", 0.1256, 0.6244, 0.984], ["O", 0.214, 0.0477, 0.9611], ["Nb", 0.873, 0.8837, 0.9227], ["O", 0.0366, 0.4976, 0.8568], ["O", 0.4796, 0.285, 0.9599], ["O", 0.5125, 0.1193, 0.5639], ["O", 0.4797, 0.4389, 0.4396], ["O", 0.338, 0.7061, 0.5816], ["O", 0.4149, 0.1079, 0.6434], ["O", 0.6485, 0.9685, 0.5208], ["Tm", 0.1904, 0.4856, 0.4817], ["O", 0.3227, 0.3034, 0.8002], ["O", 0.3807, 0.4925, 0.5103], ["O", 0.0235, 0.888, 0.8259], ["Tm", 0.7691, 0.9915, 0.4667], ["Nb", 0.7743, 0.7139, 0.6617], ["O", 0.0833, 0.8391, 0.6326], ["Nb", 0.3849, 0.362, 0.9212], ["Tm", 0.5682, 0.44, 0.6768], ["O", 0.6281, 0.6188, 0.4188], ["Nb", 0.6456, 0.7924, 0.55], ["O", 0.7682, 0.2004, 0.4509], ["O", 0.1684, 0.5636, 0.5459], ["O", 0.7326, 0.5534, 0.6444], ["O", 0.9539, 0.9855, 0.4509], ["O", 0.4326, 0.5739, 0.6901], ["O", 0.8376, 0.4241, 0.5772], ["Nb", 0.9873, 0.5107, 0.5549], ["O", 0.4023, 0.3271, 0.6717], ["O", 0.793, 0.9772, 0.9614], ["O", 0.2441, 0.3285, 0.4494], ["O", 0.1262, 0.8085, 0.5581], ["Nb", 0.4775, 0.2247, 0.6061], ["O", 0.0807, 0.817, 0.7212], ["O", 0.2348, 0.2656, 0.9082], ["O", 0.8122, 0.4113, 0.8207], ["Nb", 0.4732, 0.2555, 0.8184], ["O", 0.3711, 0.8835, 0.9874], ["O", 0.8731, 0.173, 0.815], ["O", 0.889, 0.6762, 0.8118]]}, "definitions": "The barrier for holes is the channel's valence edge less the insulator's, and that for electrons is the insulator's conduction edge less the channel's. By our own rule, the glass's valence edge passes over one filled level for every 20 anions, which in oxides usually puts it 0.2 to 0.7 eV under the highest, and with nitrogen can put it further. Its conduction edge passes over up to as many empty levels that are spread over fewer than ten atoms.", "notes_on_the_results": {"why_null": "Most of this design's stacks have no gap, so charge can cross their interfaces and pin the line-up. The mean barriers are left null, as are those of each stack with no gap."}, "run_times": ["r²SCAN and HSE06 on the channel's crystal in our DFT code (8 atoms): 26 s on 16 vCPUs (Intel Xeon).", "melt, quench and vibrations of the glass with PET-MAD, 6 runs (96 atoms): 932 to 2,801 s each on 4 vCPUs (AMD EPYC, Intel Xeon).", "r²SCAN relaxation of the glass in our DFT code, 6 runs (96 atoms): 214 to 690 s each on 16 vCPUs (AMD EPYC, Intel Xeon).", "levels of the glass in our DFT code, once with HSE06 and twice with dielectric-dependent PBE0, 6 runs (96 atoms): 228 to 681 s each on 16 vCPUs (AMD EPYC).", "melt and quench of the insulator on the channel with PET-MAD, 10 runs (213 atoms): 555 to 1,135 s each on 16 vCPUs (AMD EPYC, Intel Xeon).", "r²SCAN relaxation of the stack in our DFT code, 10 runs (213 atoms): 129 to 324 s each on 16 vCPUs (AMD EPYC, Intel Xeon)."]}